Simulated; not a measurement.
{"step": "Co(acac)3* + O* → Co(CH3C(O)CHC(CH2)O)(acac)2* + OH*", "abbreviations": {"acac": "acetylacetonate, C5H7O2"}, "face": "Co(0001)", "about": "Part of a network of reactions for the thermal atomic layer deposition of Co on itself. The slab was cut from the crystal at rev-vdW-DF2's lattice (a = 2.478, c = 4.003 Å), and is 6.0 Å thick, with its lowest 50% of atoms held. It's a magnet in rev-vdW-DF2, with up to 1.7 μB on an atom, and the learned potentials that proposed its structures take no spin. In rev-vdW-DF2's tests of this slab with Cl, CO and an adatom, a finer k-mesh than the energies' moved an energy of adsorption by up to 0.02 eV (1.2%), a wider cell (where the site was the same) by 0.01 eV (0.7%), and more held layers by 0.02 eV (0.9%), where the percentages are of those energies' mean size. r²SCAN+rVV10 makes the clean slab a stronger magnet than rev-vdW-DF2 does (1.80 μB an atom against 1.67), and can stand apart on it: counted from CH₄ and H₂, it puts a C atom 0.67 eV higher, against at most 0.13 on the pure metals without spin.", "method": "Plane-wave PAW DFT in our DFT code. rev-vdW-DF2 made the structures and vibrations, from starts that learned potentials proposed, and r²SCAN+rVV10, optB88-vdW and RPBE are single points on those structures. optB88-vdW is close kin to rev-vdW-DF2, so their agreement shows little, and RPBE has no dispersion, so it binds large fragments too weakly. A star marks what is adsorbed. Each fragment is alone in its cell on a clean face, where a film that grows is crowded and rough. Energies are electronic, with no zero-point energy unless they say so. The slab is Co100, with its lowest 50 atoms held, in a cell of 1.33 nm² by 27.5 Å, with a dipole correction. Its k-mesh is 2×2 shifted for structures and 2×2 shifted for energies, which are extrapolated from a Gaussian smearing of 0.2 eV. Each energy had a search for lower electronic states. rev-vdW-DF2's also tested for a magnet, and the other methods have spin only where it found one. Wavenumbers are with the slab held still, so by the reduced mass the stretch of a bond to one of its atoms is too low, by up to about half where that atom is much the lighter. Reactants and products are each at their lowest found, and apart, from runs that aren't among those timed here. For a metal complex that any cycle doses, a whole silane, H2, O2, O3 and N2O, that is only among the forms in which it lands from the gas. Atoms count as bonded within 1.22 times the sum of their covalent radii plus 0.1 Å, and hollows of different stacking aren't told apart.", "search": "The learned potential PET-MAD began 18 scans and 40 guesses with the bonds half made, and refined the lowest, which it also tried at 24 other places. Another learned potential climbed from 32 copies of the lowest tops. A second search began from a low pose of Co(acac)3* that DFT had relaxed. DFT tried 4 of the lowest paths, and a lower one may exist. Moves between sites and conformers are taken to be faster than the step. One calculator jumped between all these structures, which is the likely cause of any warning on its trajectory's energy.", "known_errors": ["Against 15 barriers of small molecules on Ru, Rh, Ir and NiAl, derived from measurements (three are those of functionals that match molecular beams, one of them RPBE), the mean absolute error was 0.41 eV (46% of the mean size) in rev-vdW-DF2, 0.50 (55%) in r²SCAN+rVV10, 0.35 (39%) in optB88-vdW and 0.16 (18%) in RPBE. On average rev-vdW-DF2 put the 7 from the gas 0.56 eV (77%) too low, the 5 splittings on the surface 0.29 eV (31%) too low and the 3 recombinations 0.28 eV (22%) too high. In rev-vdW-DF2, 29 differences between them of over 0.2 eV (0.87 on average) were 58% off, and 86% had the right sign. So rev-vdW-DF2 missed our pass mark (0.2 eV and 25%, with differences under 50% off and 85% right in sign). RPBE met it. Trends between faces are barely tested. No measured case had a halogen, a precursor or a large ligand, or was on Mo or a silicide.", "In all 26 whole reactions that were checked against tabulated enthalpies (of metal halides, carbonyls and RuO₄), all four methods put the way from the gaseous precursor to the film too far uphill, by a mean 1.6 to 1.9 eV a molecule (47% to 57% of the mean size). Their spread doesn't show this error, and how it's shared among the steps is unknown.", "A random 162 steps were searched again on PET-MAD alone, about three times as hard and from another seed. In rev-vdW-DF2 its top was over 0.1 eV lower (about 14% of a typical barrier) in 24, and that much higher in 11. Only 10 of the lower ones were converged saddles that lead to the products, and those were at most 0.5 eV lower.", "As a test of the program alone, VASP made r²SCAN+rVV10 single points on the same structures for 1099 steps of smaller fragments without spin. Its barriers differed from our DFT code's by a mean 0.004 eV (0.6% of their mean size), and by at most 0.03."], "outcome": "On the lowest proposed path DFT couldn't converge this step's saddle, so the barrier is only an estimate, which may be too high or too low. The top is no stationary point: DFT relaxed it with its reacting coordinates held where PET-MAD's path was highest, and with springs on any other bond within the adsorbate that was about to part. ", "reaction_energy_eV": {"rev-vdW-DF2": 0.07, "r²SCAN+rVV10": -0.32, "optB88-vdW": 0.11, "RPBE": 0.14, "range": "0.46 eV, 288% of their mean size (0.43 eV without RPBE)", "signs": "differ"}, "in_rev-vdW-DF2": {"apart": {"Co(acac)3*": "Co to 2 Co; O to 1 Co (×3); C to 1 Co (×5); O to 2 Co (×2); C to 2 Co", "O*": "O to 3 Co", "Co(CH3C(O)CHC(CH2)O)(acac)2*": "Co to 3 Co; C to 1 Co (×5); O to 1 Co (×3); O to 2 Co (×2); C to 2 Co", "OH*": "O to 3 Co"}, "at_the_top": {"bonds_to_the_slab_Å": {"Co1–Co(s)": [2.42, 2.44], "O7–Co(s)": [2.06], "C20–Co(s)": [2.09], "O21–Co(s)": [2.0], "C22–Co(s)": [2.15], "C24–Co(s)": [2.03], "O29–Co(s)": [2.05, 2.16], "O35–Co(s)": [2.06], "C36–Co(s)": [2.19, 2.24], "C38–Co(s)": [2.02], "O43–Co(s)": [2.01, 2.04], "O44–Co(s)": [1.95, 1.95, 2.02]}, "own_bonds_Å": {"C2–C6": 1.49, "Co1–O7": 2.01, "C6–O7": 1.3, "C6–C8": 1.4, "C8–C10": 1.42, "C10–C11": 1.51, "Co1–O15": 2.01, "C10–O15": 1.27, "C16–C20": 1.51, "Co1–O21": 2.01, "C20–O21": 1.36, "C20–C22": 1.46, "C22–C24": 1.46, "C24–C25": 1.51, "Co1–O29": 2.09, "C24–O29": 1.38, "C30–C34": 1.4, "Co1–O35": 2.09, "C34–O35": 1.34, "C34–C36": 1.5, "C36–C38": 1.47, "C38–C39": 1.51, "C38–O43": 1.36}, "bader_charge_e": -2.76, "bader_charges_e": {"Co1": 1.06, "C2": -0.01, "C6": 0.69, "O7": -1.15, "C8": -0.06, "C10": 0.81, "C11": 0.01, "O15": -1.13, "C16": 0.03, "C20": 0.5, "O21": -1.06, "C22": -0.14, "C24": 0.44, "C25": 0.03, "O29": -1.06, "C30": -0.16, "C34": 0.58, "O35": -1.11, "C36": -0.21, "C38": 0.48, "C39": 0.03, "O43": -1.06, "O44": -1.08}, "work_function_eV": {"clean": 5.22, "with_it": 3.77}, "d_band_centre_of_the_bonded_atoms_when_clean_eV": -1.39, "moment_of_the_cell_μB": {"clean": 165.6, "with_it": 166.48}, "largest_move_of_a_slab_atom_Å": 0.18}}, "notes": ["Whatever has over nine atoms other than H is in a wider cell than the rest. Each energy is taken against its own cell's clean slab.", "Another path has a saddle in rev-vdW-DF2, at +0.97 eV from this top."], "doubts": ["Some of these results are doubtful; see the notes after them."], "notes_on_the_results": {"doubts": ["Co(acac)3* changes the cell's moment by +0.1 μB in rev-vdW-DF2, but by +2.8 in r²SCAN+rVV10, so their magnetic states may differ.", "Co(CH3C(O)CHC(CH2)O)(acac)2* changes the cell's moment by +0.5 μB in rev-vdW-DF2, but by +3.3 in r²SCAN+rVV10, so their magnetic states may differ.", "The top changes the cell's moment by +0.9 μB in rev-vdW-DF2, but by +4.2 in r²SCAN+rVV10, so their magnetic states may differ."]}, "run_times": ["a search for a fragment's poses with the learned potential PET-MAD (143 atoms): 2,543 s on 16 vCPUs (AMD EPYC).", "a search for a step's saddles with the learned potential PET-MAD, 2 runs (144 atoms): 3,375 to 3,789 s each on 16 vCPUs (AMD EPYC, Intel Xeon).", "rev-vdW-DF2 search for a saddle and its ends in our DFT code, with the learned potential PET-MAD choosing the steps, 3 runs (144 atoms): 6,157 to 13,497 s each on 16 vCPUs (AMD EPYC, Intel Xeon).", "rev-vdW-DF2 relaxation of a slab in our DFT code (100 atoms): 225 s on 16 vCPUs (AMD EPYC).", "rev-vdW-DF2 single point on a slab in our DFT code, with a search for lower electronic states, 3 runs (100 to 144 atoms): 280 to 1,039 s each on 16 vCPUs (AMD EPYC).", "r²SCAN+rVV10 single point on a slab in our DFT code, with a search for lower electronic states, 2 runs (100 to 144 atoms): 720 to 977 s each on 16 vCPUs (AMD EPYC).", "optB88-vdW single point on a slab in our DFT code, with a search for lower electronic states, 2 runs (100 to 144 atoms): 545 to 644 s each on 16 vCPUs (Intel Xeon).", "RPBE single point on a slab in our DFT code, with a search for lower electronic states, 2 runs (100 to 144 atoms): 252 to 911 s each on 16 vCPUs (AMD EPYC, Intel Xeon).", "searches for saddles and their ends with a learned potential, and not DFT (144 atoms): 28 s on one shared H100.", "rev-vdW-DF2 force constants of an adsorbate by finite differences in our DFT code, 8 runs (144 atoms): 2,211 to 8,381 s each on 16 vCPUs (AMD EPYC, Intel Xeon)."]}